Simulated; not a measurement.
{"series": "Ions by the loss of Me from AlMe₃₋ₙ(NH2)ₙ, in the gas", "what_changes": "the number of Me ligands that NH2 replaces, n", "about": "These values are gathered from the members' own records, and the series may have further members that aren't given here. A pair of members is compared in the methods that have both. The methods disagree on it if two put it in opposite orders, each by more than any stated margin, and it's otherwise too close to tell if one is within that margin. Signs are counted likewise. A percentage is null where the mean size is within the margin. Agreement between methods doesn't show that they're right.", "quantities": [{"quantity": "the threshold at 0 K of dissociative attachment, with the electron on what is lost, in eV", "methods_and_checks": ["A threshold is the least energy that an electron has to bring for the parts at rest, with no barrier or resonance calculated, and a negative one means that the step gives out energy. Single points in PySCF, in a triple-zeta basis with diffuse functions (quadruple zeta for CCSD(T)), on ωB97X-D3(BJ) structures, with a shared spin–orbit shift and, unless the value is vertical, zero-point energy. A member may never have been made. Each ion has the lowest form that any start reached. Other isomers weren't searched for, and may lie lower. Thresholds of attachment aren't checked against measurements."], "members": [{"member": "e⁻ + AlMe3 → AlMe2 + CH3⁻", "ωB97M-V": 3.58, "PBE0-D3(BJ)": 3.45, "r²SCAN-D4": 3.38, "B2GP-PLYP-D3(BJ)": 3.49, "CCSD(T)": 3.49}, {"member": "e⁻ + AlMe2(NH2) → AlMe(NH2) + CH3⁻", "ωB97M-V": 3.64, "PBE0-D3(BJ)": 3.5, "r²SCAN-D4": 3.42, "B2GP-PLYP-D3(BJ)": 3.55, "CCSD(T)": 3.52}, {"member": "e⁻ + AlMe(NH2)2 → Al(NH2)2 + CH3⁻", "ωB97M-V": 3.72, "PBE0-D3(BJ)": 3.56, "r²SCAN-D4": 3.48, "B2GP-PLYP-D3(BJ)": 3.61, "CCSD(T)": 3.57}], "agreement": {"margin": 0.05, "all methods": {"on_each_member's_sign": {"agree": 3, "disagree": 0}, "on_each_pair's_order": {"agree": 1, "disagree": 0, "too_close_to_tell": 2}}, "PBE0-D3(BJ) against ωB97M-V": {"on_each_member's_sign": {"agree": 3, "disagree": 0}, "on_each_pair's_order": {"agree": 2, "disagree": 0, "too_close_to_tell": 1}, "mean_difference": -0.143, "mean_absolute_difference_as_percent_of_the_mean_size": 3.9, "mean_absolute_difference_in_changes_between_members_as_percent_of_their_mean_size": 21.4}, "r²SCAN-D4 against ωB97M-V": {"on_each_member's_sign": {"agree": 3, "disagree": 0}, "on_each_pair's_order": {"agree": 2, "disagree": 0, "too_close_to_tell": 1}, "mean_difference": -0.22, "mean_absolute_difference_as_percent_of_the_mean_size": 6.0, "mean_absolute_difference_in_changes_between_members_as_percent_of_their_mean_size": 28.6}, "B2GP-PLYP-D3(BJ) against ωB97M-V": {"on_each_member's_sign": {"agree": 3, "disagree": 0}, "on_each_pair's_order": {"agree": 3, "disagree": 0}, "mean_difference": -0.0967, "mean_absolute_difference_as_percent_of_the_mean_size": 2.7, "mean_absolute_difference_in_changes_between_members_as_percent_of_their_mean_size": 14.3}, "CCSD(T) against ωB97M-V": {"on_each_member's_sign": {"agree": 3, "disagree": 0}, "on_each_pair's_order": {"agree": 1, "disagree": 0, "too_close_to_tell": 2}, "mean_difference": -0.12, "mean_absolute_difference_as_percent_of_the_mean_size": 3.3, "mean_absolute_difference_in_changes_between_members_as_percent_of_their_mean_size": 42.9}}}, {"quantity": "the threshold at 0 K of dissociative ionisation, in eV", "methods_and_checks": ["A threshold is the least energy that an electron has to bring for the parts at rest, with no barrier or resonance calculated, and a negative one means that the step gives out energy. Single points in PySCF, in a triple-zeta basis with diffuse functions (quadruple zeta for CCSD(T)), on ωB97X-D3(BJ) structures, with a shared spin–orbit shift and, unless the value is vertical, zero-point energy. A member may never have been made. Each ion has the lowest form that any start reached. Other isomers weren't searched for, and may lie lower. The check that follows covers only the members that are marked as within it. On 16 measured thresholds of dissociative ionisation (of halomethanes, three hydrides and three carbonyls), ωB97M-V is off by a mean of 0.25 eV (2.1%), which passes the limit of 3% that was set beforehand, as do its trends."], "members": [{"member": "e⁻ + AlMe3 → AlMe2⁺ + CH3 + 2 e⁻", "ωB97M-V": 9.62, "PBE0-D3(BJ)": 9.58, "r²SCAN-D4": 9.51, "B2GP-PLYP-D3(BJ)": 9.55, "CCSD(T)": 9.71}, {"member": "e⁻ + AlMe2(NH2) → AlMe(NH2)⁺ + CH3 + 2 e⁻", "ωB97M-V": 9.93, "PBE0-D3(BJ)": 9.89, "r²SCAN-D4": 9.82, "B2GP-PLYP-D3(BJ)": 9.86, "CCSD(T)": 9.99}, {"member": "e⁻ + AlMe(NH2)2 → Al(NH2)2⁺ + CH3 + 2 e⁻", "ωB97M-V": 10.24, "PBE0-D3(BJ)": 10.2, "r²SCAN-D4": 10.11, "B2GP-PLYP-D3(BJ)": 10.17, "CCSD(T)": 10.28}], "agreement": {"margin": 0.05, "all methods": {"on_each_member's_sign": {"agree": 3, "disagree": 0}, "on_each_pair's_order": {"agree": 3, "disagree": 0}}, "PBE0-D3(BJ) against ωB97M-V": {"on_each_member's_sign": {"agree": 3, "disagree": 0}, "on_each_pair's_order": {"agree": 3, "disagree": 0}, "mean_difference": -0.04, "mean_absolute_difference_as_percent_of_the_mean_size": 0.4, "mean_absolute_difference_in_changes_between_members_as_percent_of_their_mean_size": 0.0}, "r²SCAN-D4 against ωB97M-V": {"on_each_member's_sign": {"agree": 3, "disagree": 0}, "on_each_pair's_order": {"agree": 3, "disagree": 0}, "mean_difference": -0.117, "mean_absolute_difference_as_percent_of_the_mean_size": 1.2, "mean_absolute_difference_in_changes_between_members_as_percent_of_their_mean_size": 3.2}, "B2GP-PLYP-D3(BJ) against ωB97M-V": {"on_each_member's_sign": {"agree": 3, "disagree": 0}, "on_each_pair's_order": {"agree": 3, "disagree": 0}, "mean_difference": -0.07, "mean_absolute_difference_as_percent_of_the_mean_size": 0.7, "mean_absolute_difference_in_changes_between_members_as_percent_of_their_mean_size": 0.0}, "CCSD(T) against ωB97M-V": {"on_each_member's_sign": {"agree": 3, "disagree": 0}, "on_each_pair's_order": {"agree": 3, "disagree": 0}, "mean_difference": 0.0633, "mean_absolute_difference_as_percent_of_the_mean_size": 0.6, "mean_absolute_difference_in_changes_between_members_as_percent_of_their_mean_size": 8.1}}}, {"quantity": "the threshold at 0 K of dissociative attachment, with the electron on what remains, in eV", "methods_and_checks": ["A threshold is the least energy that an electron has to bring for the parts at rest, with no barrier or resonance calculated, and a negative one means that the step gives out energy. Single points in PySCF, in a triple-zeta basis with diffuse functions (quadruple zeta for CCSD(T)), on ωB97X-D3(BJ) structures, with a shared spin–orbit shift and, unless the value is vertical, zero-point energy. A member may never have been made. Each ion has the lowest form that any start reached. Other isomers weren't searched for, and may lie lower. Thresholds of attachment aren't checked against measurements."], "members": [{"member": "e⁻ + AlMe3 → AlMe2⁻ + CH3", "ωB97M-V": 2.7, "PBE0-D3(BJ)": 2.61, "r²SCAN-D4": 2.53, "B2GP-PLYP-D3(BJ)": 2.64, "CCSD(T)": 2.55}, {"member": "e⁻ + AlMe2(NH2) → AlMe(NH2)⁻ + CH3", "ωB97M-V": 2.7, "PBE0-D3(BJ)": 2.6, "r²SCAN-D4": 2.53, "B2GP-PLYP-D3(BJ)": 2.65, "CCSD(T)": 2.57}, {"member": "e⁻ + AlMe(NH2)2 → Al(NH2)2⁻ + CH3", "ωB97M-V": 2.65, "PBE0-D3(BJ)": 2.55, "r²SCAN-D4": 2.47, "B2GP-PLYP-D3(BJ)": 2.6, "CCSD(T)": 2.54}], "agreement": {"margin": 0.05, "all methods": {"on_each_member's_sign": {"agree": 3, "disagree": 0}, "on_each_pair's_order": {"agree": 0, "disagree": 0, "too_close_to_tell": 3}}, "PBE0-D3(BJ) against ωB97M-V": {"on_each_member's_sign": {"agree": 3, "disagree": 0}, "on_each_pair's_order": {"agree": 0, "disagree": 0, "too_close_to_tell": 3}, "mean_difference": -0.0967, "mean_absolute_difference_as_percent_of_the_mean_size": 3.6, "mean_absolute_difference_in_changes_between_members_as_percent_of_their_mean_size": null}, "r²SCAN-D4 against ωB97M-V": {"on_each_member's_sign": {"agree": 3, "disagree": 0}, "on_each_pair's_order": {"agree": 0, "disagree": 0, "too_close_to_tell": 3}, "mean_difference": -0.173, "mean_absolute_difference_as_percent_of_the_mean_size": 6.5, "mean_absolute_difference_in_changes_between_members_as_percent_of_their_mean_size": null}, "B2GP-PLYP-D3(BJ) against ωB97M-V": {"on_each_member's_sign": {"agree": 3, "disagree": 0}, "on_each_pair's_order": {"agree": 0, "disagree": 0, "too_close_to_tell": 3}, "mean_difference": -0.0533, "mean_absolute_difference_as_percent_of_the_mean_size": 2.0, "mean_absolute_difference_in_changes_between_members_as_percent_of_their_mean_size": null}, "CCSD(T) against ωB97M-V": {"on_each_member's_sign": {"agree": 3, "disagree": 0}, "on_each_pair's_order": {"agree": 0, "disagree": 0, "too_close_to_tell": 3}, "mean_difference": -0.13, "mean_absolute_difference_as_percent_of_the_mean_size": 4.8, "mean_absolute_difference_in_changes_between_members_as_percent_of_their_mean_size": null}}}]}